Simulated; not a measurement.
{"reaction": "[Co(H₂O₂)(O₂)(H₂O)₄]⁺ + HO₂⁻ ⇌ [Co(HO₂)(H₂O₂)(O₂)(H₂O)₃] + H₂O", "what": "Binding of HO₂⁻, to give Co(III) with 3 × peroxide, at a net charge of 0", "ligand": {"name": "peroxide", "as_a_neutral_molecule": "H₂O₂", "SMILES_without_its_movable_protons,_and_with_its_donors_numbered": "[O-:1][O-:2]"}, "about": "An equilibrium in water at 25 °C and infinite dilution, of the sort that decides what wet etches, cleans and polishes dissolve and keep in solution. A complex here has one central atom, and is given in its lowest form found, with whatever number of bound waters that has. Ions and ligands are crossed to fill series, so many of these species would really precipitate, polymerise or react further, or form too slowly to be seen, and none of that is considered.", "series": ["Binding of HO₂⁻, to give M(III) with 3 × peroxide, at a net charge of 0", "Binding of L, with a charge of −1, to give Co(III) with 3 × L, at a net charge of 0", "Binding of HO₂⁻, to give Co(III) with n × peroxide, at a net charge of +3 − n"], "method": {"solvent": "There are two models of the water, both inside a continuum. The fuller one gives each solute 12 explicit outer waters, beyond any that are bound to its centre. The other has no outer waters. The continuum has no hydrogen bonds, and hydrates small or highly charged ions too weakly, so without outer waters a reaction that neutralises charge is often too favourable by many powers of ten.", "structures": "The learned potential OrbMol-v2, with a cheap continuum and corrections from DFT, searched the number of bound waters, the donors, the protons' places, the shape and the conformation. The lowest forms were then relaxed in B3LYP-D4 by PySCF, in C-PCM water with SMD's radii, with def2-SVP on H to F, def2-TZVP on heavier atoms (less the main groups' f functions), and diffuse functions on N, chalcogens and halogens. They were ranked by their free energy in ωB97M-V, the main method, less 8 kJ/mol for each bound water, which is our estimate of its gain from outer waters. The lowest was given outer waters, as were any close second and any likely form with one or two more bound waters, which may last only among outer ones. The lowest of those was then taken, by that method and the potential's vibrations, or by DFT's own where those were in doubt. It's used in every method. The model with no outer waters uses the form from which that cluster was begun, which needn't be its own lowest. Except under its clusters, a species is described below as it is with no outer waters.", "outer_waters": "The learned potential searched about 250 arrangements of the outer waters on that form, and B3LYP-D4 relaxed the whole of the likeliest cluster in which the solute keeps its protons and ligands. Its vibrations are from one-sided differences of DFT's forces, less the potential's estimate of their anharmonic error. A solute X has the chemical potential of X(H₂O)₁₂, less that of (H₂O)₁₂ at a twelfth of the liquid's concentration. One minimum so stands for the liquid's many arrangements. Bound waters may come off as it relaxes, which leaves more than 12 outer ones, and those further ones are subtracted at water's own chemical potential. The solute's conformation isn't searched again among the waters, so it may keep an inner hydrogen bond that they would really open. A free ligand, or an ion with only water's ligands, usually has the mean of two or three independent searches. Any CCSD(T) value with outer waters is ωB97M-V's, plus what CCSD(T) changes in the reaction without them, in which each proton is for this counted as H₃O⁺ less H₂O. There is none if a species has another form among the waters.", "free_energies": "All methods share the terms for nuclear motion: a rigid rotor with B3LYP-D4's unscaled harmonic vibrations, from differences of its forces, with Grimme's free-rotor entropy for modes under about 100 cm⁻¹. Small imaginary wavenumbers, which waters' nearly free turns often give, count as real. The terms include the spin's multiplicity and the symmetry number, which for a complex and its clusters is that of its donors on the nearest ideal polyhedron, halved if it's chiral and its ligand isn't. A linear complex has the whole molecule's, if that is larger. Other forms, conformers and orbital degeneracy aren't counted. Solutes are at 1 mol/L, and water is the pure liquid.", "stand_ins": "So it searched again, with a closed-shell element standing in for the centre, for the forms of [Co(H₂O₂)(O₂)(H₂O)₄]⁺, and for the forms of [Co(HO₂)(H₂O₂)(O₂)(H₂O)₃]. DFT relaxed both results with the real element, and the second was taken if it was clearly lower or a new form.", "energies": "Final energies are single points by PySCF, in the def2-TZVPD basis with density fitting, in SMD's continuum of water at 25 °C, with SMD18's radii for Br and I and at least 2 Å for each metal. Elements past Kr have def2's scalar-relativistic core potentials, and there is no other relativity, no spin–orbit coupling and no counterpoise correction. The second continuum is C-PCM, with 1.2 times the van der Waals radii (1.32 Å for H, and at least 2.4 Å for metals) and no surface tensions. The values in a vacuum are on the same structures. There most ions with two or more negative charges don't bind their last electrons, which only the basis holds in. Open shells are unrestricted. Several fillings of the centre's open shell were tried where its levels lie close.", "water": "With outer waters, a water molecule's chemical potential is the step from (H₂O)₁₂ to (H₂O)₁₃, by the means of about 16 searches of each. Without them, it's that of one molecule in the continuum, at 55.34 mol/L.", "properties": "Charges, spins and Wiberg's bond orders are of ωB97M-V's orbitals in SMD, in intrinsic atomic orbitals that are built on the free atoms' Hartree–Fock orbitals. The frontier levels are that calculation's too, where the lowest empty one is often a diffuse state, and the dipole is about the centre of mass.", "tests": "Of 464 species that were searched again with twice the starts, 13 came out over 14 kJ/mol lower with outer waters, which is 2.5 powers of ten in a constant, and 13 as much higher. The largest fall was 25 kJ/mol. Of 925 searches of outer waters on ions that had several, 1 ended over 25 kJ/mol above their middle one, or the lower of two. Such a stray is left out, but wouldn't be noticed in a complex with a ligand, which nearly always has only one. In 189 reactions with no outer waters, ωB97M-V/def2-QZVPPD was 2.9 kJ/mol from the main method on average (4.2% of their free energies' mean size). In 189 reactions with no outer waters, ωB97M-V by Psi4 was 0.9 kJ/mol from the main method on average (1.3% of their free energies' mean size).", "runs": "The runs below include those on rival forms, whose warnings needn't apply to the forms that are used."}, "doubts": ["Some of these results are doubtful; see the notes after them."], "results": [{"model": "with 12 outer waters", "equation": "[Co(H₂O₂)(O₂)(H₂O)₄]⁺ + HO₂⁻ ⇌ [Co(HO₂)(H₂O₂)(O₂)(H₂O)₃] + H₂O", "known_error": "Against 553 binding constants that were measured, or follow from measured constants, ωB97M-V's values with 12 outer waters were 2.5 powers of ten off on average (50% of their mean size), with a mean error of +1.8. The other methods' average misses were: PBE0-D3(BJ) 3.3, r²SCAN-D4 2.9, CCSD(T) 2.5 (on 131). Between like-charged cases that differ only in the ion or the ligand, the 2741 changes were off by 67% of their measured mean size, and 92% of the 1754 of a power of ten or more had the right sign. Within one oxidation state, the 2708 changes were off by 67% of their measured mean size, and 92% of the 1736 of a power of ten or more had the right sign. The check of ωB97M-V, whose marks were 2 powers of ten, 50% and 85%, was missed. For the 172 with a ligand that we class, like this one, as binding by two donors, the mean error was +2.3, with a standard deviation of 1.8. For the 47 with this case's charges, the mean error was +0.0, with a standard deviation of 2.1. For the 2 with this ion, the mean error was +4.0. Too few have this ligand to give an error for those.", "scatter": "Independent searches of one solute's outer waters scatter by about 6 kJ/mol, which here is a standard deviation of about 1.5 in the value.", "log₁₀ K of binding": {"ωB97M-V": 1.9, "PBE0-D3(BJ)": 1.3, "r²SCAN-D4": 1.5}, "agreement": "The 3 methods agree in sign, and span 0.6, or 32% of ωB97M-V's value. They share the structures and the model of the water, whose errors aren't in that spread."}, {"model": "with no outer waters", "equation": "[Co(H₂O₂)(O₂)(H₂O)₄]⁺ + HO₂⁻ ⇌ [Co(HO₂)(H₂O₂)(O₂)(H₂O)₃] + H₂O", "known_error": "Against 553 binding constants that were measured, or follow from measured constants, ωB97M-V's values with no outer waters were 9.3 powers of ten off on average (185% of their mean size), with a mean error of +9.3. The other methods' average misses were: PBE0-D3(BJ) 10.0, r²SCAN-D4 10.1, LC-ωPBE-D3(BJ) 10.4, CCSD(T) 9.1 (on 188). Between like-charged cases that differ only in the ion or the ligand, the 2741 changes were off by 121% of their measured mean size, and 93% of the 1754 of a power of ten or more had the right sign. Within one oxidation state, the 2708 changes were off by 120% of their measured mean size, and 93% of the 1736 of a power of ten or more had the right sign. The check of ωB97M-V, whose marks were 2 powers of ten, 50% and 85%, was missed. For the 172 with a ligand that we class, like this one, as binding by two donors, the mean error was +9.8, with a standard deviation of 4.6. For the 47 with this case's charges, the mean error was +7.4, with a standard deviation of 4.2. For the 2 with this ion, the mean error was +27.5. Too few have this ligand to give an error for those.", "log₁₀ K of binding": {"ωB97M-V": 10.5, "PBE0-D3(BJ)": 11.1, "r²SCAN-D4": 13.2, "LC-ωPBE-D3(BJ)": 10.5}, "agreement": "The 4 methods agree in sign, and span 2.7, or 26% of ωB97M-V's value. They share the structures and the model of the water, whose errors aren't in that spread.", "in_another_continuum": {"ωB97M-V in C-PCM": 17.3}}], "free_energy's_parts_kJ_per_mol": {"ωB97M-V energy in a vacuum": -644.1, "ωB97M-V SMD solvation": 565.3, "B3LYP-D4 nuclear motion, with spin and symmetry": 19.0, "total with no outer waters": -59.8, "ωB97M-V change to the model with outer waters": 49.2, "total with 12 outer waters": -10.6}, "species": [{"species": "[Co(H₂O₂)(O₂)(H₂O)₄]⁺", "spin": "quintet", "spins_tried": ["singlet", "quintet"], "ωB97M-V_⟨S²⟩": 6.01, "coordination_number": 6, "shape": "octahedral", "opposite_each_other": ["H₂O and H₂O", "H₂O and O of O₂", "H₂O and OH of H₂O₂"], "bonds_to_the_centre": [{"donor": "O of O₂", "B3LYP-D4_lengths_Å": [2.086], "ωB97M-V_bond_orders": [0.22]}, {"donor": "OH of H₂O₂", "B3LYP-D4_lengths_Å": [2.155], "ωB97M-V_bond_orders": [0.16]}, {"donor": "H₂O", "B3LYP-D4_lengths_Å": [2.092, 2.111, 2.124, 2.147], "ωB97M-V_bond_orders": [0.17, 0.16, 0.16, 0.14]}], "ωB97M-V_charges_e": {"Co": 1.41, "H₂O₂": -0.08, "O₂": -0.74, "H₂O, on average": 0.1}, "ωB97M-V_spin_on_the_centre": 2.78, "the_ligands'_movable_protons_are_on": {"O": 1, "O, bound to the centre": 1}, "most_positive_proton": {"on": "O", "ωB97M-V_charge_e": 0.442, "B3LYP-D4_bond_length_Å": 0.972}, "ωB97M-V_levels_eV": {"highest filled": -8.96, "lowest empty": -0.144}, "ωB97M-V_dipole_D": 15.75, "ωB97M-V_SMD_solvation_energy_kJ_per_mol": -414.6, "B3LYP-D4_zero_point_energy_kJ_per_mol": 347.0, "symmetry_number": 1, "searched": {"relaxations by the learned potential": 1408, "constitutions ranked by DFT": 143, "forms that DFT began to relax": 28}, "other_forms": [{"form": "[Co(HO₂)₂(H₂O)₄]⁺", "spin": "singlet", "shape": "octahedral", "donors": {"O of HO₂": 2, "H₂O": 4}, "the_ligands'_movable_protons_are_on": {"O": 2}, "free_energy_above_it_with_no_outer_waters_kJ_per_mol": {"ωB97M-V": 65.5, "PBE0-D3(BJ)": 85.0, "r²SCAN-D4": -6.2, "LC-ωPBE-D3(BJ)": 72.6}}], "its_clusters_with_outer_waters": [{"hydrogen_bonds_given_to_the_outer_waters": 8, "hydrogen_bonds_taken_from_them": 4, "ωB97M-V_charge_on_them_e": 0.39, "B3LYP-D4_bonds_to_the_centre_Å": {"O of O₂": [2.099], "OH of H₂O₂": [2.163], "H₂O": [2.079, 2.121, 2.137, 2.165]}, "ωB97M-V_chemical_potential_less_that_with_no_outer_waters_kJ_per_mol": -15.6}]}, {"species": "HO₂⁻", "spin": "singlet", "the_ligands'_movable_protons_are_on": {"O": 1}, "most_positive_proton": {"on": "O", "ωB97M-V_charge_e": 0.394, "B3LYP-D4_bond_length_Å": 0.971}, "ωB97M-V_most_negative_donor's_charge_e": -0.85, "ωB97M-V_levels_eV": {"highest filled": -8.121, "lowest empty": 1.699}, "ωB97M-V_dipole_D": 3.72, "ωB97M-V_SMD_solvation_energy_kJ_per_mol": -365.7, "B3LYP-D4_zero_point_energy_kJ_per_mol": 34.9, "symmetry_number": 1, "searched": {"relaxations by the learned potential": 88, "constitutions ranked by DFT": 1, "forms that DFT began to relax": 3}, "its_clusters_with_outer_waters": [{"hydrogen_bonds_given_to_the_outer_waters": 1, "hydrogen_bonds_taken_from_them": 5, "ωB97M-V_charge_on_them_e": -0.4, "ωB97M-V_chemical_potential_less_that_with_no_outer_waters_kJ_per_mol": -34.4}, {"hydrogen_bonds_given_to_the_outer_waters": 1, "hydrogen_bonds_taken_from_them": 5, "ωB97M-V_charge_on_them_e": -0.4, "ωB97M-V_chemical_potential_less_that_with_no_outer_waters_kJ_per_mol": -32.3}, {"hydrogen_bonds_given_to_the_outer_waters": 1, "hydrogen_bonds_taken_from_them": 4, "ωB97M-V_charge_on_them_e": -0.36, "ωB97M-V_chemical_potential_less_that_with_no_outer_waters_kJ_per_mol": -36.6}]}, {"species": "[Co(HO₂)(H₂O₂)(O₂)(H₂O)₃]", "spin": "quintet", "spins_tried": ["singlet", "quintet"], "ωB97M-V_⟨S²⟩": 6.01, "coordination_number": 6, "shape": "octahedral", "opposite_each_other": ["H₂O and O of HO₂", "H₂O and O of O₂", "H₂O and OH of H₂O₂"], "bonds_to_the_centre": [{"donor": "O of HO₂", "B3LYP-D4_lengths_Å": [1.982], "ωB97M-V_bond_orders": [0.29]}, {"donor": "O of O₂", "B3LYP-D4_lengths_Å": [2.069], "ωB97M-V_bond_orders": [0.22]}, {"donor": "OH of H₂O₂", "B3LYP-D4_lengths_Å": [2.31], "ωB97M-V_bond_orders": [0.1]}, {"donor": "H₂O", "B3LYP-D4_lengths_Å": [2.126, 2.143, 2.176], "ωB97M-V_bond_orders": [0.16, 0.15, 0.14]}], "ωB97M-V_charges_e": {"Co": 1.38, "O₂": -0.78, "HO₂": -0.66, "H₂O₂": -0.06, "H₂O, on average": 0.04}, "ωB97M-V_spin_on_the_centre": 2.76, "the_ligands'_movable_protons_are_on": {"O": 2, "O, bound to the centre": 1}, "most_positive_proton": {"on": "O", "ωB97M-V_charge_e": 0.434, "B3LYP-D4_bond_length_Å": 0.971}, "ωB97M-V_levels_eV": {"highest filled": -8.727, "lowest empty": 0.123}, "ωB97M-V_dipole_D": 12.41, "ωB97M-V_SMD_solvation_energy_kJ_per_mol": -184.2, "B3LYP-D4_zero_point_energy_kJ_per_mol": 327.3, "symmetry_number": 0.5, "searched": {"relaxations by the learned potential": 1760, "constitutions ranked by DFT": 212, "forms that DFT began to relax": 45}, "other_forms": [{"form": "[Co(HO₂)₃(H₂O)₃]", "spin": "singlet", "shape": "octahedral", "donors": {"O of HO₂": 3, "H₂O": 3}, "the_ligands'_movable_protons_are_on": {"O": 3}, "free_energy_above_it_with_no_outer_waters_kJ_per_mol": {"ωB97M-V": 35.1, "PBE0-D3(BJ)": 54.5, "r²SCAN-D4": -36.0, "LC-ωPBE-D3(BJ)": 42.2}}], "B3LYP-D4_harmonic_wavenumbers_cm⁻¹": "47 61 77 80 93 112 122 131 154 160 168 187 197 214 234 256 272 288 302 318 339 358 368 395 397 407 508 524 551 560 767 877 910 918 947 1211 1308 1336 1574 1575 1576 1587 2920 3204 3509 3703 3734 3751 3799 3802 3827", "B3LYP-D4_atoms_Å": "Co 0.000 0.000 0.000; O -1.385 1.498 -0.348; O -1.679 1.710 -1.620; O -0.455 -0.235 1.915; O 0.629 -0.857 2.668; O -1.724 -1.510 -0.291; O -2.260 -1.828 1.012; O 0.165 -0.069 -2.135; O 1.456 -1.602 0.220; O 1.644 1.334 0.194; H 0.153 -1.439 3.286; H -1.335 -2.357 -0.577; H -1.613 -1.295 1.583; H -0.097 -0.905 -2.551; H -0.584 0.570 -2.299; H 1.396 -1.686 1.199; H 1.155 -2.453 -0.134; H 2.508 0.956 -0.035; H 1.573 2.153 -0.323", "forms_compared_with_outer_waters": {"about": "Each is from its own search, and as DFT left it. Their free energies are by ωB97M-V and the learned potential's vibrations, and are unsure by about 10 kJ/mol. ", "forms": [{"form": "[Co(HO₂)(H₂O₂)(O₂)(H₂O)₃]", "spin": "quintet", "shape": "octahedral", "donors": {"O of O₂": 1, "O of HO₂": 1, "OH of H₂O₂": 1, "H₂O": 3}, "the_ligands'_movable_protons_are_on": {"O": 2, "O, bound to the centre": 1}, "free_energy_kJ_per_mol": 0}, {"form": "[Co(HO₂)₃(H₂O)₃]", "spin": "singlet", "shape": "octahedral", "donors": {"O of HO₂": 3, "H₂O": 3}, "the_ligands'_movable_protons_are_on": {"O": 3}, "free_energy_kJ_per_mol": 16}]}, "its_clusters_with_outer_waters": [{"hydrogen_bonds_given_to_the_outer_waters": 6, "hydrogen_bonds_taken_from_them": 6, "ωB97M-V_charge_on_them_e": 0.12, "B3LYP-D4_bonds_to_the_centre_Å": {"O of HO₂": [1.997], "O of O₂": [2.077], "OH of H₂O₂": [2.327], "H₂O": [2.124, 2.16, 2.183]}, "ωB97M-V_chemical_potential_less_that_with_no_outer_waters_kJ_per_mol": -9.8}], "the_first_cluster's_B3LYP-D4_atoms_Å": "Co 0.000 0.000 0.000; O -1.270 1.643 0.037; O -1.492 2.172 -1.154; O 0.293 -0.141 1.971; O 1.557 -0.761 2.323; O -1.805 -1.385 0.488; O -1.671 -1.774 1.872; O -0.624 -0.178 -2.060; O 1.240 -1.786 -0.194; O 1.677 1.141 -0.631; H 1.321 -1.346 3.101; H -1.551 -2.224 0.005; H -0.857 -1.216 2.119; H -1.448 -0.726 -2.158; H -0.953 0.755 -2.114; H 1.576 -1.816 0.725; H 0.642 -2.561 -0.299; H 2.421 1.083 0.020; H 2.000 0.752 -1.476; O -3.250 0.048 3.390; H -2.870 -0.707 2.897; H -2.448 0.553 3.666; O -0.850 1.383 3.871; H -0.431 1.202 4.725; H -0.338 0.845 3.209; O -0.824 -3.525 -0.738; H -0.994 -4.411 -0.384; H -0.745 -3.618 -1.726; O -3.817 1.554 1.129; H -2.892 1.706 0.836; H -3.714 1.018 1.952; O -4.729 0.210 -1.067; H -5.576 -0.201 -0.839; H -4.420 0.652 -0.233; O 1.939 -0.069 -3.116; H 2.391 -0.926 -3.095; H 0.998 -0.275 -2.923; O 3.474 0.954 1.401; H 2.896 0.309 1.871; H 4.288 0.467 1.204; O -2.214 -2.151 -4.813; H -2.662 -1.840 -3.991; H -2.887 -2.653 -5.297; O -3.001 -1.460 -2.296; H -3.003 -2.290 -1.794; H -3.653 -0.867 -1.833; O -0.395 -4.175 2.514; H 0.232 -4.427 1.818; H -0.908 -3.431 2.129; O -0.409 -3.668 -3.392; H -1.057 -3.189 -3.966; H -0.376 -4.571 -3.742; O 0.911 -2.471 4.254; H 0.446 -3.150 3.705; H 0.238 -2.140 4.869"}], "notes_on_the_results": {"doubts": ["[Co(H₂O₂)(O₂)(H₂O)₄]⁺: Its O₂ has a spin population of 1.1 in ωB97M-V, and so is largely a radical. The centre's oxidation state is only formal.", "[Co(H₂O₂)(O₂)(H₂O)₄]⁺: In a cluster with outer waters: Its O₂ has a spin population of 1.1 in ωB97M-V, and so is largely a radical. The centre's oxidation state is only formal.", "[Co(HO₂)(H₂O₂)(O₂)(H₂O)₃]: Its O₂ has a spin population of 1.1 in ωB97M-V, and so is largely a radical. The centre's oxidation state is only formal.", "[Co(HO₂)(H₂O₂)(O₂)(H₂O)₃]: In a cluster with outer waters: Its O₂ has a spin population of 1.0 in ωB97M-V, and so is largely a radical. The centre's oxidation state is only formal."]}, "run_times": ["a search by a learned potential (OrbMol-v2, with a cheap continuum), with single points by B3LYP-D4 in C-PCM water in PySCF, 5 runs (3 to 22 atoms): 18 to 3,400 s each on 8 vCPUs (AMD EPYC, Intel Xeon).", "relaxation of the likeliest forms by B3LYP-D4 in C-PCM water, in PySCF, 11 runs (16 to 19 atoms): 228 to 2,497 s each on 8 vCPUs (AMD EPYC, Intel Xeon).", "a search by a learned potential (OrbMol-v2, with a cheap continuum), with single points and forces by B3LYP-D4 in C-PCM water in PySCF, 4 runs (19 to 22 atoms): 539 to 1,060 s each on 8 vCPUs (AMD EPYC, Intel Xeon).", "a search by a learned potential (OrbMol-v2, with a cheap continuum and a closed-shell stand-in for the centre), with single points and forces by B3LYP-D4 in C-PCM water in PySCF (19 atoms): 946 s on 8 vCPUs (Intel Xeon).", "relaxation of the likeliest forms by B3LYP-D4 in C-PCM water, in PySCF, 2 runs (3 atoms): 17 to 31 s each on 4 vCPUs (AMD EPYC).", "vibrations by B3LYP-D4 in C-PCM water, in PySCF, 2 runs (3 atoms): 5 to 7 s each on 4 vCPUs (AMD EPYC).", "def2-TZVPD single points in PySCF, in four functionals in SMD water, and in ωB97M-V also in C-PCM and a vacuum, 25 runs (3 to 19 atoms): 11 to 1,150 s each on 4 vCPUs (AMD EPYC, Intel Xeon).", "vibrations by B3LYP-D4 in C-PCM water, in PySCF, 4 runs (19 atoms): 443 to 682 s each on 16 vCPUs (AMD EPYC).", "a search of outer waters by a learned potential (OrbMol-v2, with a cheap continuum), 6 runs (39 to 55 atoms): 526 to 1,303 s each on 32 vCPUs (AMD EPYC, Intel Xeon).", "relaxation with outer waters by B3LYP-D4 in C-PCM water, in PySCF, 6 runs (39 to 55 atoms): 289 to 4,405 s each on 16 vCPUs (AMD EPYC, Intel Xeon).", "def2-TZVPD single points in PySCF, in three functionals in SMD water, 3 runs (55 atoms): 1,361 to 1,742 s each on 32 vCPUs (AMD EPYC, Intel Xeon).", "vibrations with outer waters by B3LYP-D4 in C-PCM water, in PySCF, 10 runs (39 to 55 atoms): 663 to 2,645 s each on 32 vCPUs (AMD EPYC).", "def2-TZVPD single points in PySCF, in three functionals in SMD water, 3 runs (39 atoms): 1,070 to 1,214 s each on 8 vCPUs (AMD EPYC).", "a search by a learned potential (OrbMol-v2, with a cheap continuum), with single points by B3LYP-D4 in C-PCM water in PySCF, 3 runs (19 to 22 atoms): 485 to 1,361 s each on 16 vCPUs (AMD EPYC, Intel Xeon).", "a search by a learned potential (OrbMol-v2, with a cheap continuum), with single points and forces by B3LYP-D4 in C-PCM water in PySCF, 4 runs (19 to 22 atoms): 443 to 1,908 s each on 16 vCPUs (AMD EPYC).", "a search by a learned potential (OrbMol-v2, with a cheap continuum and a closed-shell stand-in for the centre), with single points and forces by B3LYP-D4 in C-PCM water in PySCF (19 atoms): 1,008 s on 16 vCPUs (Intel Xeon)."]}